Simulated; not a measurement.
{"property": "adsorption energy", "adsorbate": "Cr(CO)6", "adsorbate_name": "hexacarbonylchromium", "adsorbate_formula": "C6CrO6", "surface": "bare W(110)", "series": ["Adsorption of the metal carbonyls on bare W(110), changing the metal", "Adsorption of Cr(CO)6 on the close-packed faces of bare metals, changing the metal", "Adsorption of Cr(CO)6 on the metals, nitrides and oxides that meet in selective deposition, changing the surface"], "definition": "The energy of the slab with one adsorbate, less those of the relaxed clean slab and the free adsorbate, so that a negative one means binding. It has no zero-point, thermal or spin–orbit term.", "method": "Plane-wave PAW DFT, with a dipole correction and Gaussian smearing of 0.2 eV, extrapolated to none. r²SCAN+rVV10 relaxed the slabs at a cutoff of 570 eV with a Γ-centred 3×3 mesh. rev-vdW-DF2 and vdW-DF2 each relaxed the lowest structure and its references again, with no search of its own (so a looser form may be lower in it) and with the slab scaled to its own lattice, at 510 eV (570 for vdW-DF2). The free adsorbate is in a box, at Γ with 0.01 eV of smearing, relaxed from a conformer that the learned potential OrbMol chose. The DFT code's cutoffs are the middle of a smooth edge, and its single points have its search for lower electronic states. The slab's runs have no spin, and that with the adsorbate was tested for a magnetic state.", "slab": "The slab was cut from the bulk crystal, with 4 atomic layers. The lowest 2 are held at the bulk's places. Its cell has 64 W, and one adsorbate on one side, which is 0.88 per nm².", "search": "The learned potential PET-MAD with D3 and another learned potential proposed poses from 240 starts and 64 further moves. DFT took a few steps in 13 trials, and went on to relax 6. The search was for the whole molecule, and didn't look for its reactions, whose products may lie much lower. Starts were put in contact, so a barrier may lie between the gas and a structure here.", "known_errors": "Against 16 measured energies of NH₃ and small organic molecules on Cu, Ag, Au and Pt, r²SCAN+rVV10 failed our check. It missed them by 0.22 eV on average (31% of their mean), always binding too strongly, and changes between like cases by 0.22 eV (42%). The other methods' errors in the energies were 11% in rev-vdW-DF2, 34% in vdW-DF2 and 55% in RPBE (4 cases). None of those adsorbates had Cr. Against the RPA on its own structures, on Cu, Ru, Mo and TiN, r²SCAN+rVV10 bound molecules more strongly by 0.42 eV on average (44%, in 38 cases), and atoms and radicals by 0.45 eV (12%, in 17). rev-vdW-DF2 did so by 21% and 13%. In 70 random cases, two searches that were at least as thorough as this one differed by over 0.05 eV in five (by up to 1.2 eV, or about 50%), and in a sixth only one of them found a minimum with the molecule whole. So a lower structure is missed in a few per cent or more. In 25 cases, 1.3 to 2 times the area moved the energy by 0.02 eV on average (1%), and 0.19 at most. On ten metallic faces two more held layers moved CO's and O's energies by 0.06 eV on average (2%), and by 0.13 at most.", "adsorption_energy_eV": {"r²SCAN+rVV10": -5.05, "rev-vdW-DF2": -4.48, "vdW-DF2": -1.72}, "agreement": "The 3 functionals agree on the sign. They span 3.33 eV, or 66% of r²SCAN+rVV10's value.", "lower_product_from_another_start": {"about": "So in r²SCAN+rVV10 the whole adsorbate is at best metastable. The barrier to this wasn't calculated and may be high, and other products may lie lower.", "binding": "It is split into C5CrO5 (bonded to the surface's W) and CO (bonded to the surface's W). Within the adsorbate 1 Cr–C bond opened.", "energy_from_the_same_zero_eV": {"r²SCAN+rVV10": -5.76, "rev-vdW-DF2": -5.15, "vdW-DF2": -2.74}}, "log10_of_the_desorption_rate_per_s": {"about": "Only an estimate, which takes the binding energy for the barrier. Its prefactor of 1e16 per second is assumed, and could be off by two or three powers of ten. Each 0.1 eV of error in the energy is about another, and r²SCAN+rVV10 mostly binds too strongly, so the true rate is probably higher, and may lie outside the range. A reaction may come first.", "150 °C": {"r²SCAN+rVV10": -44, "range_over_the_functionals": [-44, -4]}, "300 °C": {"r²SCAN+rVV10": -28, "range_over_the_functionals": [-28, 1]}}, "in_r²SCAN+rVV10": {"geometry": {"about": "A bond here is a distance within 0.4 Å of the sum of two covalent radii, or 0.3 Å with H.", "binding": "Its Cr is bonded to 1 W of the surface; 3 of its C are each bonded to 3 W of the surface; 1 of its O is bonded to 1 W of the surface; 2 of its O are each bonded to 2 W of the surface.", "bonds_to_the_surface": {"adsorbate Cr (which had bonds to 6 C) to surface W": {"ang": [2.74], "bond_index_ICOBI": [0.18]}, "adsorbate C (which had bonds to 1 Cr and 1 O) to surface W": {"ang": [2.13, 2.13, 2.14, 2.21, 2.21, 2.27, 2.27, 2.33, 2.33], "bond_index_ICOBI": [0.58, 0.58, 0.44, 0.37, 0.37, 0.45, 0.45, 0.39, 0.39]}, "adsorbate O (which had bonds to 1 C) to surface W": {"ang": [2.11, 2.12, 2.12, 2.28, 2.28], "bond_index_ICOBI": [0.44, 0.38, 0.38, 0.31, 0.31]}}, "height_of_its_lowest_C_over_the_outermost_W_ang": 1.35, "its_most_changed_bonds_free_and_adsorbed_ang": {"C–O": [[1.142, 1.374], [1.142, 1.374], [1.142, 1.286], [1.142, 1.138]], "Cr–C": [[1.895, 2.028], [1.895, 2.028], [1.895, 1.997], [1.895, 1.901]]}, "largest_move_in_the_slab_but_for_H_ang": {"W": 0.18}, "shortest_distance_to_its_periodic_images_ang": 5.63}, "parts_of_the_energy_eV": {"straining_the_slab": 0.75, "straining_the_adsorbate": 6.59, "between_its_periodic_images_without_the_slab": -0.01, "joining_the_two_in_those_shapes": -12.38}, "rVV10's_term_within_the_whole_eV": -1.05, "bader_charges_e": {"net_on_the_adsorbate's_atoms": -3.45, "at_its_closest_bonds_before_and_after": {"adsorbate Cr (which had bonds to 6 C)": [1.27, 1.23], "adsorbate C (which had bonds to 1 Cr and 1 O)": [0.97, -0.36], "adsorbate O (which had bonds to 1 C)": [-1.18, -1.13], "surface W": [-0.06, 0.39]}}, "dipole_of_the_free_adsorbate_debye": 0.0, "work_function_clean_and_covered_eV": [4.99, 5.05], "d_band_centre_of_the_clean_site_from_the_fermi_level_eV": {"W": 0.0}, "other_relaxed_structures": [{"binding": "3 of its C are each bonded to 3 W of the surface; 2 of its O are each bonded to 1 W of the surface; 1 of its O is bonded to 2 W of the surface.", "closest_bonds": ["adsorbate C (which had bonds to 1 Cr and 1 O) to surface W, 2.10 Å", "adsorbate C (which had bonds to 1 Cr and 1 O) to surface W, 2.14 Å"], "energy_from_the_same_zero_eV": -4.93}], "structure": {"about": "In Å, from the slab's nearest atom, with z along the outward normal.", "cell_ang": [[10.951, 0.0, 0.0], [-3.65, 10.325, 0.0], [0.0, 0.0, 28.0]], "adsorbate": ["Cr 2.72 -1.92 2.28", "C 2.97 -0.44 3.44", "O 3.12 0.45 4.13", "C 1.41 -2.65 3.44", "O 0.62 -3.10 4.13", "C 2.59 -3.69 1.30", "O 3.01 -4.95 1.65", "C 4.02 -2.84 3.32", "O 4.80 -3.39 3.94", "C 1.20 -0.85 1.56", "O 0.25 -0.17 2.09", "C 4.35 -1.21 1.30", "O 5.67 -1.19 1.65"], "nearest_atoms_of_the_slab": ["W 0.00 0.00 0.00", "W 5.54 0.04 -0.07", "W 1.81 -5.24 -0.07", "W 3.75 -2.65 -0.15", "W 2.82 -0.02 0.10", "W 0.96 -2.66 0.10", "W 4.59 -5.24 0.03", "W 6.47 -2.58 0.03", "W 2.78 -7.80 -0.10", "W 8.28 -0.02 -0.10", "W 2.75 -3.93 -2.26", "W 4.62 -1.28 -2.26", "W 1.87 -1.32 -2.18", "W 1.85 2.54 -0.09", "W -1.78 -2.60 -0.09"]}}, "as_the_other_functionals_relaxed_it": {"rev-vdW-DF2": {"lattice_longer_by_percent": 0.3, "binding": "3 of its C are each bonded to 3 W of the surface; 1 of its O is bonded to 1 W of the surface; 2 of its O are each bonded to 2 W of the surface.", "bond_from_its_C_to_W_ang": 2.13}, "vdW-DF2": {"lattice_longer_by_percent": 2.7, "binding": "3 of its C are each bonded to 3 W of the surface; 2 of its O are each bonded to 2 W of the surface; 1 of its O is bonded to 1 W of the surface.", "bond_from_its_C_to_W_ang": 2.18}}, "orbital_levels_from_the_vacuum_eV": {"about": "An empty level within 1.2 eV of the vacuum is left out.", "r²SCAN+rVV10": {"free_adsorbate": {"highest_filled": -6.6, "lowest_empty": -2.26}}}, "runs_below": "They are those on the slab with its adsorbate, and any that ran out of memory. The references' had like inputs, and are left out with their warnings. The first steps were stopped after six on purpose, which the DFT code can call a failure.", "run_times": ["relaxations with a learned potential, and not DFT (77 atoms): 32 s on one shared H100.", "search for poses with the learned potential PET-MAD-S 1.6.0 and D3 (77 atoms): 822 s on 16 vCPUs (Intel Xeon).", "r²SCAN+rVV10 first steps from several poses in the DFT code, 4 runs (77 atoms): 905 to 1,936 s each on 8 vCPUs (AMD EPYC).", "r²SCAN+rVV10 relaxation, 6 runs (77 atoms): 270 to 911 s each on 8 vCPUs (AMD EPYC).", "r²SCAN+rVV10 single point (77 atoms): 663 s on 16 vCPUs (AMD EPYC).", "r²SCAN+rVV10 single point, 2 runs (77 atoms): 369 to 455 s each on 8 vCPUs (AMD EPYC).", "run in the DFT code that needed more memory: 329 s on 8 vCPUs (AMD EPYC).", "rev-vdW-DF2 relaxation, 2 runs (77 atoms): 298 to 710 s each on 8 vCPUs (AMD EPYC).", "rev-vdW-DF2 single point, 2 runs (77 atoms): 85 to 92 s each on 8 vCPUs (AMD EPYC).", "vdW-DF2 relaxation, 2 runs (77 atoms): 524 to 1,113 s each on 8 vCPUs (AMD EPYC).", "vdW-DF2 single point, 2 runs (77 atoms): 57 to 107 s each on 16 vCPUs (AMD EPYC)."]}